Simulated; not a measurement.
{"formula": "SrWO4", "space_group": "I4_1/a", "property": "the optical frequencies, with the atoms that move in each", "method": {"name": "lattice dynamics at Γ, starting from the crystal as relaxed in optB88-vdW", "program": "VASP 6.6.1", "run_in": "optB88-vdW", "as_run": ["VASP calculated the vibrations at Γ from displacements in optB88-vdW, for the relaxed crystal."], "in_general": "The harmonic frequencies at the zone centre of the primitive cell are calculated in the ground state's own method and magnetic order, for a metal or an insulator. They leave out the longitudinal shift, anharmonicity and the rest of the zone, so they can't show that a crystal is stable. Against 15 or more crystals' measurements, r²SCAN's and HSE06's highest frequency was typically 2 or 3% off, more if soft. Our DFT code gives the force constants, or VASP the forces on displaced atoms, from which our own scripts take them. The scripts impose the crystal's symmetry and the acoustic sum rule, and find the modes."}, "notes": ["VASP calculated the vibrations at Γ from displacements in optB88-vdW, for the relaxed crystal."], "structure": {"origin_choice": 2, "cell": {"a": 5.441, "c": 11.985}, "sites": [["Sr", "4a", 0, 0.25, 0.125], ["W", "4b", 0, 0.25, 0.625], ["O", "16f", 0.1407, 0.0125, 0.7079]], "relaxed_in": "optB88-vdW", "starting_structure": "a calculated one from the Materials Project"}, "values": {"lowest_optical_vibration_at_Γ_in_cm⁻¹": 75, "highest_vibration_at_Γ_without_the_longitudinal_shift_in_cm⁻¹": 904}, "notes_on_the_results": {"notes": ["Optical vibrations at Γ in cm⁻¹, each with the element that has the largest share of its kinetic energy: 75 (79% W), 100 (×2, 66% W), 129 (×2, 80% O), 132 (×2, 80% Sr), 141 (70% Sr), 152 (×2, 54% Sr), 164 (92% Sr), 190 (100% O), 234 (×2, 91% O), 237 (100% O), 242 (90% O), 297 (×2, 90% O), 324 (100% O), 327 (99% O), 359 (96% O), 369 (×2, 95% O), 398 (98% O), 402 (100% O), 784 (90% O), 787 (×2, 88% O), 791 (×2, 88% O), 822 (88% O), 902 (100% O), 904 (100% O). In a polar crystal these are the transverse frequencies.", "Each element's frequency in cm⁻¹, if one of its atoms moved in every primitive cell, all in step, with the other atoms held, as a root mean square over sites and directions: Sr 137, W 294 and O 514. The root mean square of all the frequencies at Γ, with the three acoustic ones as zero, is 440 cm⁻¹."]}, "run_times": {"this_calculation": ["VASP, optB88-vdW forces in one displaced cell for Γ phonons, 10 runs (12 atoms, 75 k-points): 2.1 to 4.4 min each on 16 vCPUs, summing to 32 min."]}}